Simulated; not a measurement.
{"formula": "RuB4", "space_group": "Pmmn", "property": "relaxed structure and formation energy", "method": {"name": "r²SCAN", "program": "dft", "known_error": "On alloys and other crystals with few anions or none in our tests, it missed measured formation enthalpies by 0.05 eV per atom and volumes by 1.5% on average. Its competing phases and elements may have used one too. Put on one zero, their energies agreed within 0.13 meV per atom in nine of ten, but about one magnetic run in fifty ended in another state."}, "notes": ["A learned potential took the relaxation's first steps, and DFT finished it. No distortion of lower symmetry was looked for, except any that an order of spins or orbitals brings, so the crystal may be unstable against one.", "The hull is built from a list of measured and predicted phases of these elements, in the same method. Most of those were relaxed by a learned potential and then loosely by DFT, which in a few left the potential's cell as it was.", "In our tests the cohesive energies of 22 transition metals missed by 0.4 eV per atom on average, and a compound carries its elements' errors in proportion.", "The states at the Fermi level are averaged over about 0.1 eV.", "A label such as B1 counts that element's sites, in the structure's order.", "The formation energy is relative to hcp Ru and α-rhombohedral B."], "structure": {"origin_choice": 2, "cell": {"a": 2.872, "b": 7.048, "c": 3.987}, "sites": [["Ru", "2a", 0.25, 0.25, 0.0003], ["B", "4e", 0.25, 0.0965, 0.5172], ["B", "4e", 0.25, 0.5459, 0.1891]], "relaxed_in": "r²SCAN", "before_relaxation": {"source": "a calculated one from the Open Quantum Materials Database", "space_group": "Pmmn", "origin_choice": 2, "cell": {"a": 2.876, "b": 7.073, "c": 3.995}, "sites": [["Ru", "2a", 0.25, 0.25, 0.0029], ["B", "4e", 0.25, 0.0965, 0.5177], ["B", "4e", 0.25, 0.5462, 0.1898]]}}, "values": {"formation_energy_eV_per_atom": -0.089, "energy_above_hull_meV_per_atom": 98, "cohesive_energy_eV_per_atom": 6.3, "band_gap_eV": 0.0, "states_at_fermi_level_per_eV_per_atom": 0.05, "unenhanced_sommerfeld_coefficient_mJ_per_K2_per_mol_of_atoms": 0.13, "density_g_per_cm3": 5.94, "volume_Å3_per_atom": 8.07, "magnetic_order": "none", "dimensions_of_bonding": 3, "is_polar": false, "nearest_neighbours_Å": {"B–B": 1.65, "Ru–B": 2.17}, "neighbours": {"Ru": "10 B at 2.17 to 2.33 Å and 2 Ru at 2.87 Å", "B1": "5 B (1 at 1.65, 2 at 1.89 and 2 at 1.98 Å) and 2 Ru at 2.21 and 2.33 Å", "B2": "3 B (1 at 1.65 and 2 at 1.89 Å) and 3 Ru (2 at 2.17 and 1 at 2.22 Å)"}, "lowest_mixture_of_other_formulas": [{"formula": "RuB2", "space_group": "Pmmn", "share_of_atoms": 0.6, "formation_energy_eV_per_atom": -0.312, "structure_is_from": "the Materials Project"}, {"formula": "B", "share_of_atoms": 0.4}], "energy_above_that_mixture_meV_per_atom": 98}, "notes_on_the_results": {"notes": ["Another structure of this formula, one built by analogy in space group Pnnm, lies 77 meV per atom above the crystal.", "No moments survive from a start with parallel spins.", "Its electrons could fill whole bands, but these overlap the next by at least 0.79 eV."]}, "run_times": {"relaxation_and_ground_state": ["The learned potential PET-MAD, first guess at the structure, which DFT may not use (10 atoms): 12 s on 4 vCPUs (Intel Xeon).", "r²SCAN single point, 4 runs (10 atoms): from 8 s (120 k-points, spin-polarised) to 15 s (1,080 k-points) on 4 vCPUs (AMD EPYC), summing to 45 s.", "r²SCAN relaxation (10 atoms, 448 k-points, 8 steps): 9 s on 16 vCPUs (AMD EPYC).", "r²SCAN single point with band energies (10 atoms, 504 k-points, bands at 446 k-points): 7 s on 16 vCPUs (AMD EPYC).", "Together these used 8.1 vCPU-minutes."]}}